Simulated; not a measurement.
{"formula": "Bi12Ti0.333Sn0.667O20", "space_group": "I23", "property": "random alloy", "of": {"alloy": "Bi12Ti1-xSnxO20", "x": 0.667}, "method": {"name": "r²SCAN on a special quasirandom cell of 99 atoms, at 0 K and without the entropy of mixing; the gap is HSE06's without spin–orbit coupling, from that cell's highest filled level to its lowest empty one", "program": "The DFT code, and icet 4.0 for the arrangement", "known_error": "In our tests on 25 oxides of early transition metals to which it gave 2 to 4 eV, HSE06 missed the measured gap, mostly an edge of absorption, by 0.4 eV on average, and was usually too wide."}, "notes": ["The gap is that of one small arrangement, whose outermost levels may lie on a few atoms, so it can differ in a larger cell.", "In our tests two codes' mixing energies differed by up to 1.3 meV per atom, which here would be 0.19 eV in the interaction parameter.", "Neither end member was found to have moments, and the cell was calculated without spin.", "Spin–orbit coupling is left out, which may narrow the gap.", "The cell holds a single Ti atom, so it shows an isolated impurity and no clusters.", "The distances are means over each shared site's 4 nearest atoms."], "structure": {"cell": {"a": 10.244}, "sites": [["Bi", "24f", 0.0154, 0.1768, 0.3195], [{"Ti": 0.333, "Sn": 0.667}, "2a", 0, 0, 0], ["O", "8c", 0.1902, 0.1902, 0.1902], ["O", "8c", 0.3918, 0.3918, 0.3918], ["O", "24f", 0.0122, 0.3663, 0.7465]], "relaxed_in": "r²SCAN", "starting_structure": "one between the relaxed Bi12TiO20 and Bi12SnO20, both begun in the structure of Bi12TiO20, which is a calculated one from the Materials Project"}, "values": {"band_gap_eV": 3.52, "mixing_energy_meV_per_atom": 0.0, "interaction_parameter_eV_per_shared_site": 0.003, "formation_energy_eV_per_atom": -1.379, "density_g_per_cm3": 9.03, "volume_Å3_per_atom": 16.29, "volume_above_vegards_law_percent": 0.0, "mean_nearest_neighbour_distances_Å": {"Ti–O": 1.83, "Sn–O": 1.96}}, "ground_state": {"method": "r²SCAN", "program": "dft", "energy_above_hull_meV_per_atom": 11}, "notes_on_the_results": {"notes": ["Among measured and predicted phases the hull is of Bi2O3 (P2_1/c), Bi12TiO20 (I23) and Bi2Sn2O7 (Cc), and lies 11 meV per atom below the end members in this structure, from which the mixing energy is taken.", "The structure is the supercell's average, in Bi12TiO20's symmetry, and the atoms lie up to 0.09 Å from its sites. A learned potential took the relaxation's first steps, and DFT finished it.", "The formation energy is relative to rhombohedral Bi, grey Sn, ω-Ti (lower in r²SCAN than its usual form) and O₂ molecules."]}, "run_times": {"this_property": ["The learned potential PET-MAD, first guess at the structure, which DFT may not use, 2 runs (33 atoms): 13 to 14 s each on 4 vCPUs (AMD EPYC).", "r²SCAN single point, 2 runs (33 atoms, 3×3×3 k-mesh): 11 s and 33 s (spin-polarised) on 4 vCPUs (AMD EPYC).", "r²SCAN relaxation, 2 runs (33 atoms): 12 s (3×3×3 k-mesh, 6 steps) and 15 s (5×5×5 k-mesh, 2 steps) on 16 vCPUs (AMD EPYC).", "r²SCAN single point with band energies, 3 runs (33 atoms, 3×3×3 k-mesh): from 15 s (bands at 19 k-points) to 35 s (bands at 25 k-points) on 16 vCPUs, summing to 72 s.", "r²SCAN+SOC single point with band energies (33 atoms, 3×3×3 k-mesh, bands at 10 k-points): 75 s on 16 vCPUs (Intel Xeon).", "r²SCAN single point (33 atoms, 3×3×3 k-mesh, spin-polarised): 88 s on 4 vCPUs (Intel Xeon).", "r²SCAN single point (99 atoms, 36 k-points): 3.7 min on 16 vCPUs (Intel Xeon).", "r²SCAN relaxation, 3 runs: from 26 s (33 atoms, 3×3×3 k-mesh, 6 steps) to 2.1 min (99 atoms, 9 k-points, 4 steps) on 16 vCPUs (Intel Xeon), summing to 3.0 min.", "r²SCAN single point with band energies, 5 runs: from 27 s (33 atoms, 3×3×3 k-mesh, bands at 23 k-points) to 12 min (99 atoms, 9 k-points, bands at 53 k-points) on 16 vCPUs (Intel Xeon), summing to 25 min.", "The learned potential PET-MAD, relaxations of the shaken end members, with the choice of their supercell (99 atoms): 92 s on 4 vCPUs (AMD EPYC).", "icet and the learned potential PET-MAD, search for a special quasirandom structure, and its relaxation to start DFT from (99 atoms): 57 s on 4 vCPUs (AMD EPYC).", "HSE06 single point with band energies (99 atoms, 4 k-points, bands at 2 k-points): 5.5 min on 32 vCPUs (Intel Xeon).", "Together these used 13 vCPU-hours.", "Of these, the runs added for a random alloy's supercell (methods run: a learned potential, r²SCAN, HSE06) used 12 vCPU-hours.", "A calculation may also rest on runs that weren't added for it.", "Its runs, timed or not, include those on its pure end members."]}}